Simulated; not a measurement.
{"formula": "Mg5Ta3N8", "space_group": "R-3m", "property": "surface energy and work function", "of": {"face": "(0 0 0 1)", "terminations": ["half a plane of Mg, with 4 N at 1.34 Å beneath it as cut", "half a plane of Mg, with 4 N at 1.34 Å beneath it as cut"]}, "method": {"name": "r²SCAN on a slab", "program": "dft", "known_error": "In our r²SCAN tests, work functions were 0.2 eV too low on average and up to 0.7 (37 faces of 16 crystals), and five elements' mean surface energies within 21% of measurement; compounds' are untested."}, "notes": ["The surface stress is rough: in our test on one face of a metal, it went from 0.8 to 1.9 N/m with the mesh and the thickness.", "The cut leaves half of one plane on each side, and a face that ends in a whole plane can have very different values.", "The cut breaks 36.6 Mg–N (2.18 to 2.25 Å) bonds per nm², for the two new faces together.", "The slab's two sides end in the same planes, but their atoms may lie differently, so its energy and stress are their means, and any pair of numbers has one for each.", "The slab is bare and stoichiometric. A learned potential (PET-OMat) chose its cut and starting positions, from which r²SCAN relaxed it, with its middle held. A reconstruction may have been missed, and no other thickness was tried.", "The values leave out spin–orbit coupling."], "values": {"mean_surface_energy_J_per_m2": 2.18, "work_function_eV": [3.6, 3.77], "mean_tensile_surface_stress_averaged_over_directions_N_per_m": -1.8, "outer_atoms_move_out_from_slab_middle_A": [{"Mg": -0.23}, {"Mg": {"least": -0.22, "greatest": -0.11}}]}, "structure": {"cell": {"a": 6.152, "c": 15.166}, "sites": [["Mg", "3a", 0, 0, 0], ["Mg", "3b", 0, 0, 0.5], ["Mg", "9d", 0.5, 0, 0.5], ["Ta", "9e", 0.5, 0, 0], ["N", "6c", 0, 0, 0.2537], ["N", "18h", 0.1614, 0.8386, 0.5884]], "relaxed_in": "r²SCAN", "starting_structure": "a calculated one from the Alexandria database", "slab": {"atoms": 48, "thickness_A": 15.2, "surface_cell": {"a": 6.15, "b": 6.15, "gamma": 120.0}}}, "ground_state": {"method": "r²SCAN", "program": "dft", "energy_above_hull_meV_per_atom": 36, "magnetic_order": "none"}, "run_times": {"this_property": ["The learned potential PET-OMat, first guess at the structure, which DFT may not use (16 atoms): 9 s on 4 vCPUs (Intel Xeon).", "The learned potential PET-OMat, screening and relaxations of candidate slabs, 3 runs (at most 112 atoms): from 43 s (1 face) to 2.9 min (13 faces) on 16 vCPUs, summing to 4.4 min.", "r²SCAN relaxation in a fixed cell (48 atoms, 36 k-points, cell with vacuum, 6 steps): 88 s on 16 vCPUs (Intel Xeon).", "r²SCAN single point (48 atoms, 81 k-points, cell with vacuum): 5 s on one H100 GPU.", "r²SCAN single point (16 atoms, 1,215 k-points): 2.1 min on 4 vCPUs (Intel Xeon 6975P-C).", "r²SCAN relaxation in a fixed cell, 2 runs (48 atoms, 36 k-points, cell with vacuum): 74 s (6 steps) and 75 s (5 steps) on 16 vCPUs (AMD EPYC).", "r²SCAN single point, 4 runs: from 17 s (16 atoms, 1,053 k-points) to 93 s (48 atoms, 81 k-points, cell with vacuum) on 16 vCPUs (AMD EPYC), summing to 3.2 min.", "Together these used 3.2 vCPU-hours and 5 s of an H100.", "These runs were for 3 cuts of its faces together."]}}